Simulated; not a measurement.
{"title": "A matched pair for the selective deposition of Ru: Ru(EtCp)₂, with aniline as the inhibitor, on O-covered Mo and on SiOCH", "precursor": "Ru(EtCp)₂ [bis(ethylcyclopentadienyl)ruthenium]", "inhibitor": "aniline", "series": ["Selective deposition: Ru(EtCp)₂ [bis(ethylcyclopentadienyl)ruthenium], after aniline, on two surfaces. The first is each member in turn, and the second is methylated amorphous SiO₂ (a model of SiOCH), with 2.8 Si–CH₃ and 1.4 OH per nm²"], "method": "Plane-wave PAW DFT, on periodic slabs. Learned potentials quenched any glass and proposed the poses and paths, and r²SCAN+rVV10 refined the lowest, so it gives the structures, bond lengths and charges. The other functionals' energies are single points on those structures, with hybrids only where the slab has a gap. A lower pose or path may exist, and only a few sorts of first reaction were searched. On a layer those were up to three sorts at what is left of the surface, and one attack on the inhibitor.", "known_errors": "Such calculations failed our test of whether they predict a measured selectivity. A kinetic rule, which we fixed beforehand, turned their energies into a call of growth on one surface, on the other, or with no selectivity. It was right for 22 of 50 published cases (44%), where always saying “no selectivity” is right for 25. Of the 25 selective cases it got 6 and had 3 backwards, and it called 9 of the other 25 selective. Where all the functionals agreed it was right for 19 of 38. On 24 further cases it got 11, as does that same guess. This tests the slabs, the energies and that rule together, and says nothing of any one energy's accuracy. The simpler comparisons of rates that are given here weren't tested themselves, and neither they nor the methods' agreement should be read as a forecast of whether or where a film grows. Each surface is one small, ideal patch, which is taken to stay as it is. A rate is that of the most reactive site that was found, however scarce, so a face with few such sites can seem as reactive as one with many. Steps, grain boundaries, dirt, later reactions, the precursor's decomposition in the gas and the growth of nuclei are left out, so a ratio of first steps' rates isn't a film's selectivity. This method's transition states missed our check against measurements: r²SCAN+rVV10 put 18 of 19, mostly of small molecules on silicon and metals, lower against the gas than experiments do, and was off by 0.38 eV on average (76% of their mean size, or 3.7 decades in a rate at 250 °C), and rev-vdW-DF2 by 0.30 eV (59%). A second check judged r²SCAN+rVV10's mean errors by pass marks that we fixed beforehand. Its measurements are mostly of small molecules, and its desorptions mostly of weakly bound ones, near 200 K. The 55 free-energy barriers to desorption from metals were 22% off, mostly too high, which passes, but is no better than guessing one value for all (rev-vdW-DF2 was 30% off, mostly too low, and misses). Without Au and Ag r²SCAN+rVV10's error is 32%, which would miss. The 31 on bare oxides and graphite were 18% off, which passes (rev-vdW-DF2 was 29% off, and misses). The 20 prefactors of desorption were 1.5 decades off, mostly too high, which only just passes, but is no better than guessing one value for all. The 16 free-energy barriers to a first reaction on metals were 26% off, mostly too low, which misses (rev-vdW-DF2 was 26% off, mostly too low, and misses). The 14 free-energy barriers to a layer's decomposition on metals were 51% off, mostly too high, which misses, and is no better than guessing one value for all (rev-vdW-DF2 was 50% off, and misses). The worst was four times too high, in a perfect layer that left its fragments no free site, and 3 more layers gave no value. The 10 chances that a precursor reacts at a collision were 4.2 decades off, too high in 8, which misses, and is no better than guessing one value for all (rev-vdW-DF2 was 4.0 decades off, too high in 8, and misses). About half of those references are our estimates from the dose that saturates a face, whereas the calculation is for its best site. The 12 chances that H₂ or CH₄ reacts at a collision with a metal were 1.6 decades off, too high in 12, which passes (rev-vdW-DF2 was 1.0 decades off, too high in 10, and passes). The 43 full layers' densities were 27% off, which misses. On metals the outcome was right for 42 of 43 molecules that react on heating, and 18 of 27 that leave whole, which misses. Another 5 of its slowest cases hadn't ended. No rate was checked for a precursor of Mo, Ru or Hf, on a native oxide, or for any precursor on a layer. The SiOCH slab may not be in its lowest form. ", "definitions": "Energies are electronic ones, in eV, with no zero-point term. A binding energy, a top and a reaction energy count from the surface and the molecule apart, and are negative where they lie lower. A reaction's top is its highest saddle, or what stands in for one, and its products may lie higher still. Its barrier is that top above the whole molecule's bound state, as it's given. No barrier was searched between that state and the gas or a path's start, so the desorption barrier is taken as the binding's size. A reaction's values are those of the site where its path was followed, and its product may lie lower at another. A table of the fastest reaction's rates takes each method's own fastest at each temperature. But on a layer each reaction's way in from the gas was followed too, and gives the top where it's the harder step. A star marks what is bound to the surface, and ·H a molecule or ligand that has taken up a hydrogen.", "rates": {"about": "Rates are by transition-state theory, from each named method's energies on r²SCAN+rVV10's structures, with a value for each temperature. The spread is the range of the methods' logarithms. rev-vdW-DF2 and optB88-vdW are close kin, so their agreement shows little. Gases are ideal, with their translation, rigid rotation, symmetry number and spin. Calculated vibrations are r²SCAN+rVV10's harmonic ones, of the whole molecule and of the surface's light atoms that it engages. A small imaginary one counts as real, and any under 50 cm⁻¹ is raised to that. Estimated vibrations come from a rule of ours, which turns a gas's rigid motions into soft vibrations and is fitted to calculated ones, so their prefactors are only typical ones. On 919 calculated states, most of them outside that fit, it misses the free energy's thermal part by 12% on average (about 13-fold in a rate at 280 °C), and by far more with bulky ligands, so it's shifted to match a like calculated state where there is one. For a bulky precursor that is bonded or reacting on an insulator's layer, that shift instead comes from fits of ours to how tightly its structure is held, made on about 4,000 calculated states. With each face left out in turn, they miss those states' thermal part by 5% on average (about threefold in a rate at 250 °C). They're less sure in the most crowded states, and at a top that is no saddle. On a conductor's layer the same fits are used, and are less sure, since they were made on insulators. They're corrected there by half of their mean miss on the clean face, for that precursor or else for others. Every site is taken to cover 0.2 nm², to match the calculated one, to ignore its neighbours and to trap each molecule that strikes it while it's empty. Desorption follows from that by detailed balance. “At once” marks a constant over kT/h, about 10¹³ s⁻¹, where this theory fails and no spread is given. A reaction's rate is how fast an unreacted site is converted for good, if that were its only reaction. A product can fall back until its by-product leaves, or until a further step uses it up, which is assumed to take a second. Only the time that a site spends unreacted is counted, so a rate can exceed that step's. An H atom that splits off an arriving molecule on a metal is assumed not to return. The rate includes the wait for a molecule, so it can't exceed the collisions, and methods that all reach that limit may still differ on the barrier. Tunnelling, other conformers and a weakly bound molecule's free gliding are left out, so the spread isn't the whole error. These are single steps on an ideal face, and not rates of growth.", "celsius": [150, 250, 350], "pressures_Pa": {"precursor": 10, "inhibitor": 100}}, "surfaces": {"O-covered Mo": {"is": "Mo(110), with half a layer of O in threefold hollows (2×1)", "note": "The pattern of O is borrowed from W(110).", "work_function_eV": {"r²SCAN+rVV10": 5.17}}, "SiOCH": {"is": "methylated amorphous SiO₂ (a model of SiOCH), with 2.8 Si–CH₃ and 1.4 OH per nm²", "note": "This is one patch of 1.5 nm² of one glass, whose sites differ from each other and from other patches'. It has strained small rings, and hollows about 5 Å deep. Its methyls are all on top, where a real low-k film also has them inside, and often pores.", "slab's_band_edges_from_the_vacuum_eV": {"r²SCAN+rVV10": {"highest_filled": -7.73, "lowest_empty": -1.43}, "HSE06-D3(BJ)": {"highest_filled": -8.57, "lowest_empty": -1.24}}}}, "precursor_on_the_clean_surfaces": {"O-covered Mo": {"cell": "1.12 nm², 72 atoms before the gas, 3×3 k-points and 540 eV", "whole_molecule": {"held_by": "no bond or hydrogen bond, going by distances", "shortest_distances_Å": {"its H to the face's Mo": 2.68}, "bader_charge_of_the_bound_molecule_e": 0.08, "binding_energy_eV": {"r²SCAN+rVV10": -1.14, "rev-vdW-DF2": -0.93, "optB88-vdW": -1.17, "spread": "0.24 eV (21%)"}, "vibrations": "calculated", "desorption": {"log10_prefactor_per_second_at_250_C": 17.4, "log10_rate_constant_per_second": {"r²SCAN+rVV10": [4.9, 7.3, 8.9], "rev-vdW-DF2": [7.4, 9.3, 10.6], "optB88-vdW": [4.5, 7.0, 8.6], "spread": [2.9, 2.3, 2.0]}}}, "fastest_reaction_by_r²SCAN+rVV10_at_250_C": {"equation": "Ru(EtCp)₂ → C₁₄H₁₇Ru* + H*, by C–H scission, on the face's metal atoms", "doubts": ["Some of these results are doubtful; see the notes after them."], "sort": "scission of one of its C–H bonds on the face's metal atoms", "lengths_at_its_top_Å": {"C–H, parting": 1.51}, "bader_charge_of_the_gas's_atoms_at_its_end_e": -0.67, "barrier_eV": {"r²SCAN+rVV10": 0.71, "rev-vdW-DF2": 0.7, "optB88-vdW": 0.79, "spread": "0.09 eV (13%)"}, "reaction_energy_eV": {"r²SCAN+rVV10": -1.32, "rev-vdW-DF2": -1.03, "optB88-vdW": -1.15, "spread": "0.29 eV (22%)"}, "vibrations": "calculated", "log10_prefactor_per_second_at_250_C": 12.6, "notes_on_the_results": {"doubts": ["By r²SCAN+rVV10 at 250 °C its H could return within a second, so its rate holds only if that H is carried off."]}}, "log10_rate_of_the_fastest_reaction_per_site_per_second": {"r²SCAN+rVV10": [4.1, 3.7, 3.1], "rev-vdW-DF2": [2.6, 1.9, 1.5], "optB88-vdW": [3.9, 3.4, 2.7], "spread": [1.5, 1.8, 1.6]}, "other_reactions": [{"equation": "Ru(EtCp)₂ → C₁₄H₁₇Ru* + H*, by C–H scission, with the H going to the face's O", "doubts": ["Some of these results are doubtful; see the notes after them."], "r²SCAN+rVV10": {"reaction_energy_eV": -0.97}, "notes_on_the_results": {"doubts": ["At 250 °C its product mostly falls back.", "On its path the molecule comes near its periodic image, so the values include that contact."]}}, {"equation": "Ru(EtCp)₂ → Ru(EtCp)* + EtCp*", "doubts": ["Some of these results are doubtful; see the notes after them."], "r²SCAN+rVV10": {"reaction_energy_eV": -0.83}, "notes_on_the_results": {"doubts": ["At 250 °C its product mostly falls back.", "One of its bonds parts where no saddle was located, so its saddle is that of another stage.", "On its path the molecule comes near its periodic image, so the values include that contact.", "Its reaction energy is that of a lower form of the product, to which no way was calculated."]}}]}, "SiOCH": {"cell": "1.45 nm², 109 atoms before the gas, 1×1 k-points and 540 eV", "whole_molecule": {"held_by": "no bond or hydrogen bond, going by distances", "shortest_distances_Å": {"its C to the face's H": 2.1}, "bader_charge_of_the_bound_molecule_e": 0.03, "binding_energy_eV": {"r²SCAN+rVV10": -0.84, "rev-vdW-DF2": -0.77, "optB88-vdW": -1.1, "HSE06-D3(BJ)": -0.97, "ωB97M-V": -0.9, "spread": "0.33 eV (39%)"}, "vibrations": "calculated", "desorption": {"log10_prefactor_per_second_at_250_C": 17.3, "log10_rate_constant_per_second": {"r²SCAN+rVV10": [8.6, 10.3, 11.4], "rev-vdW-DF2": [9.3, 10.9, 11.9], "optB88-vdW": [5.5, 7.8, 9.3], "HSE06-D3(BJ)": [7.0, 9.0, 10.3], "ωB97M-V": [7.8, 9.6, 10.8], "spread": [3.8, 3.1, 2.6]}}}, "fastest_reaction_by_r²SCAN+rVV10_at_250_C": {"equation": "O–H* + Ru(EtCp)₂ → O–Ru(EtCp)* + EtCpH", "doubts": ["Some of these results are doubtful; see the notes after them."], "sort": "exchange of its EtCp with the face's O–H", "lengths_at_its_top_Å": {"O–H, parting": 1.24, "H–C, forming": 1.35, "Ru–O, forming": 2.17}, "barrier_eV": {"r²SCAN+rVV10": 2.02, "rev-vdW-DF2": 1.98, "optB88-vdW": 1.91, "HSE06-D3(BJ)": 2.21, "ωB97M-V": 2.35, "spread": "0.44 eV (22%)"}, "reaction_energy_with_the_by_product_in_the_gas_eV": {"r²SCAN+rVV10": 1.98, "rev-vdW-DF2": 1.89, "optB88-vdW": 1.57, "HSE06-D3(BJ)": 1.96, "ωB97M-V": 2.02, "spread": "0.45 eV (23%)"}, "desorption_barrier_of_the_by_product_eV": {"r²SCAN+rVV10": 1.73, "rev-vdW-DF2": 1.62, "optB88-vdW": 1.71, "HSE06-D3(BJ)": 1.57, "ωB97M-V": 1.57, "spread": "0.16 eV (9%)"}, "vibrations": "calculated", "log10_prefactor_per_second_at_250_C": 12.2, "notes_on_the_results": {"doubts": ["A stretch of its way has no located saddle, and a higher one may lie there."]}}, "log10_rate_of_the_fastest_reaction_per_site_per_second": {"r²SCAN+rVV10": [-18.6, -14.5, -11.5], "rev-vdW-DF2": [-17.8, -13.6, -10.9], "optB88-vdW": [-13.9, -10.6, -8.3], "HSE06-D3(BJ)": [-18.7, -14.3, -11.4], "ωB97M-V": [-19.5, -15.1, -12.5], "spread": [5.6, 4.5, 4.2]}}}, "inhibitor_on_the_clean_surfaces": {"O-covered Mo": {"cell": "1.12 nm², 72 atoms before the gas, 3×3 k-points and 540 eV", "whole_molecule": {"held_by": "1 bond between its N and the face's Mo", "shortest_distances_Å": {"its N to the face's Mo": 2.4}, "its_most_stretched_bond": "N–C, by 3%", "bader_charge_of_the_bound_molecule_e": 0.15, "binding_energy_eV": {"r²SCAN+rVV10": -1.38, "rev-vdW-DF2": -1.22, "optB88-vdW": -1.35, "spread": "0.16 eV (12%)"}, "vibrations": "calculated", "desorption": {"log10_prefactor_per_second_at_250_C": 17.9, "log10_rate_constant_per_second": {"r²SCAN+rVV10": [3.0, 5.8, 7.8], "rev-vdW-DF2": [4.9, 7.4, 9.1], "optB88-vdW": [3.3, 6.1, 8.0], "spread": [1.9, 1.6, 1.3]}}}, "fastest_reaction_by_r²SCAN+rVV10_at_250_C": {"equation": "aniline → NHPh* + H*, by N–H scission, with the H going to the face's O", "doubts": ["Some of these results are doubtful; see the notes after them."], "sort": "scission of its N–H bond at the face's O", "lengths_at_its_top_Å": {"N–H, parting": 1.41, "H–O, forming": 1.11}, "bader_charge_of_the_gas's_atoms_at_its_end_e": 0.19, "barrier_eV": {"r²SCAN+rVV10": 0.87, "rev-vdW-DF2": 0.83, "optB88-vdW": 0.87, "spread": "0.04 eV (5%)"}, "top_eV": {"r²SCAN+rVV10": -0.51, "rev-vdW-DF2": -0.38, "optB88-vdW": -0.48, "spread": "0.13 eV (25%)"}, "vibrations": "calculated and estimated", "log10_prefactor_per_second_at_250_C": 12.7, "notes_on_the_results": {"doubts": ["By r²SCAN+rVV10 at 250 °C its H could return within a second, so its rate holds only if that H is carried off.", "Its reaction energy is that of a lower form of the product, to which no way was calculated."]}}, "log10_rate_of_the_fastest_reaction_per_site_per_second": {"r²SCAN+rVV10": [4.4, 5.1, 4.6], "rev-vdW-DF2": [4.6, 4.3, 3.6], "optB88-vdW": [4.3, 4.9, 4.3], "spread": [0.3, 0.8, 1.0]}, "other_reactions": [{"equation": "aniline → NHPh* + H*, by N–H scission, on the face's metal atoms"}, {"equation": "aniline → C₆H₆N* + H*, by C–H scission, with the H going to the face's O", "r²SCAN+rVV10": {"top_eV": -0.23}, "notes_on_the_results": {"doubts": ["At 250 °C its product mostly falls back."]}}, {"equation": "aniline → C₆H₆N* + H*, by C–H scission, on the face's metal atoms", "doubts": ["Some of these results are doubtful; see the notes after them."], "r²SCAN+rVV10": {"top_eV": -0.14}, "notes_on_the_results": {"doubts": ["Its reaction energy is that of a lower form of the product, to which no way was calculated."]}}]}, "SiOCH": {"cell": "1.45 nm², 109 atoms before the gas, 1×1 k-points and 540 eV", "whole_molecule": {"held_by": "1 hydrogen bond between its N and the face's H and 1 hydrogen bond between its H and the face's O", "shortest_distances_Å": {"its N to the face's H": 1.87, "its H to the face's O": 2.24}, "bader_charge_of_the_bound_molecule_e": 0.06, "binding_energy_eV": {"r²SCAN+rVV10": -0.93, "rev-vdW-DF2": -0.91, "optB88-vdW": -1.13, "HSE06-D3(BJ)": -1.05, "ωB97M-V": -0.98, "spread": "0.22 eV (24%)"}, "vibrations": "calculated", "desorption": {"log10_prefactor_per_second_at_250_C": 17.6, "log10_rate_constant_per_second": {"r²SCAN+rVV10": [7.8, 9.7, 10.9], "rev-vdW-DF2": [8.1, 9.9, 11.1], "optB88-vdW": [5.4, 7.8, 9.3], "HSE06-D3(BJ)": [6.3, 8.5, 9.9], "ωB97M-V": [7.2, 9.2, 10.5], "spread": [2.7, 2.1, 1.8]}}}, "fastest_reaction_by_r²SCAN+rVV10_at_250_C": {"equation": "aniline → NHPh* + H*, by N–H scission, opening one of the face's Si–O bonds", "doubts": ["Some of these results are doubtful; see the notes after them."], "sort": "scission of its N–H bond", "lengths_at_its_top_Å": {"N–H, parting": 1.48, "O–Si, parting": 1.95, "H–O, forming": 1.08, "N–Si, forming": 1.84}, "bader_charge_of_the_gas's_atoms_at_its_end_e": -0.11, "barrier_eV": {"r²SCAN+rVV10": 1.51, "rev-vdW-DF2": 1.56, "optB88-vdW": 1.6, "HSE06-D3(BJ)": 1.48, "ωB97M-V": 1.52, "spread": "0.12 eV (8%)"}, "top_eV": {"r²SCAN+rVV10": 0.58, "rev-vdW-DF2": 0.65, "optB88-vdW": 0.48, "HSE06-D3(BJ)": 0.43, "ωB97M-V": 0.53, "spread": "0.22 eV (38%)"}, "vibrations": "calculated", "log10_prefactor_per_second_at_250_C": 12.2, "notes_on_the_results": {"doubts": ["By r²SCAN+rVV10 at 250 °C its product mostly falls back, so its rate rests on the assumed further step, and would be higher if that is quicker."]}}, "log10_rate_of_the_fastest_reaction_per_site_per_second": {"r²SCAN+rVV10": [-7.3, -8.1, -7.2], "rev-vdW-DF2": [-9.6, -8.7, -7.4], "optB88-vdW": [-7.5, -7.0, -5.9], "HSE06-D3(BJ)": [-6.1, -7.3, -6.7], "ωB97M-V": [-6.7, -7.5, -7.1], "spread": [3.5, 1.7, 1.5]}, "other_reactions": [{"equation": "OH* + aniline → NHPh* + H₂O", "r²SCAN+rVV10": {"reaction_energy_with_the_by_product_in_the_gas_eV": 0.24}}]}}, "inhibitor_layers": {"O-covered Mo": {"form": "a layer of C₆H₆N from aniline, held by N–Mo bonds (aniline → C₆H₆N* + ½ H₂)", "molecules_in_the_cell": 7, "molecules_per_nm2": 3.9, "height_Å": 5.0, "bonds_to_the_face": {"N–Mo": {"for_each_molecule": 2.0, "mean_Å": 2.18}}, "share_of_the_face_hidden_from_above": 0.95, "widest_opening_from_above_Å": 1.2, "widest_opening_with_one_missing_Å": 2.1, "energy_of_adding_the_first_eV": {"r²SCAN+rVV10": -1.37, "rev-vdW-DF2": -1.2, "optB88-vdW": -1.28, "spread": "0.17 eV (12%)"}}, "SiOCH": {"form": "a layer of C₆H₆N and H from aniline, held by N–Si bonds, in which each molecule has opened one of the face's own bonds (aniline → C₆H₆N* + H*)", "doubts": ["Some of these results are doubtful; see the notes after them."], "height_Å": 5.3, "bonds_to_the_face": {"N–Si": {"for_each_molecule": 1.0, "mean_Å": 1.73}}, "hydrogen_bonds": {"the face's O–H to its N": {"for_each_molecule": 0.2, "mean_Å": 1.81}}, "share_of_the_face_hidden_from_above": 0.88, "widest_opening_from_above_Å": 2.2, "widest_opening_with_one_missing_Å": 3.1, "face's_protons_left_in_the_cell": {"O–H": 8}, "energy_of_adding_the_first_eV": {"r²SCAN+rVV10": -0.95, "rev-vdW-DF2": -0.88, "optB88-vdW": -1.04, "HSE06-D3(BJ)": -1.04, "ωB97M-V": -0.98, "spread": "0.16 eV (17%)"}, "notes_on_the_results": {"doubts": ["By r²SCAN+rVV10 this form wouldn't be taken up in 100 s at 100 Pa and then stay for a second, between 100 and 300 °C, so the layer may not form.", "Its first molecule's energy is -0.95 eV in r²SCAN+rVV10, where the separate calculation of its reactions on the clean face gave -0.54, at another site or in another pose or cell.", "The layer with a hole lies 0.5 eV above the best packing of as many molecules, and one of its face's atoms is 3.3 Å from its place on the clean face. So the hole may be more reactive than a site that was never filled."]}}}, "precursor_on_a_full_layer": {"O-covered Mo": {"cell": "1.82 nm², with 208 atoms in the slab and its layer, 2×2 k-points and a cutoff of 540 eV", "not_searched": ["The clean face's reaction Ru(EtCp)₂ → Ru(EtCp)* + EtCp* wasn't searched here.", "The clean face's reaction Ru(EtCp)₂ → C₁₄H₁₇Ru* + H*, by C–H scission, with the H going to the face's O wasn't searched here."], "whole_molecule": {"held_by": "no bond or hydrogen bond, going by distances", "shortest_distances_Å": {"its Ru to an inhibitor's H": 3.13}, "height_of_its_Ru_above_the_undisturbed_layer's_highest_heavy_atom_Å": 2.6, "bader_charge_of_the_bound_molecule_e": 0.0, "binding_energy_eV": {"r²SCAN+rVV10": -0.71, "rev-vdW-DF2": -0.6, "optB88-vdW": -0.86, "spread": "0.26 eV (37%)"}, "vibrations": "estimated", "desorption": {"log10_prefactor_per_second_at_250_C": 18.2, "log10_rate_constant_per_second": {"r²SCAN+rVV10": [11.2, 12.5, "at once"], "rev-vdW-DF2": [12.4, "at once", "at once"], "optB88-vdW": [9.3, 11.0, 12.2], "spread": [3.1, null, null]}}}, "fastest_reaction_by_r²SCAN+rVV10_at_250_C": {"equation": "Ru(EtCp)₂ → C₁₄H₁₇Ru* + H*, by C–H scission, on the face's metal atoms", "doubts": ["Some of these results are doubtful; see the notes after them."], "sort": "scission of one of its C–H bonds on the face's metal atoms", "lengths_at_its_top_Å": {"C–H, parting": 1.86}, "barrier_eV": {"r²SCAN+rVV10": 3.16, "rev-vdW-DF2": 3.27, "optB88-vdW": 3.34, "spread": "0.18 eV (6%)"}, "reaction_energy_eV": {"r²SCAN+rVV10": 1.93, "rev-vdW-DF2": 2.21, "optB88-vdW": 2.03, "spread": "0.28 eV (15%)"}, "vibrations": "estimated", "log10_prefactor_per_second_at_250_C": 12.2, "notes_on_the_results": {"doubts": ["By r²SCAN+rVV10 at 250 °C its H could return within a second, so its rate holds only if that H is carried off."]}}, "log10_rate_of_the_fastest_reaction_per_site_per_second": {"r²SCAN+rVV10": [-30.7, -25.3, -21.6], "rev-vdW-DF2": [-33.2, -27.3, -23.2], "optB88-vdW": [-31.0, -25.5, -21.7], "spread": [2.5, 2.0, 1.6]}}, "SiOCH": "It wasn't calculated, since this layer isn't shown to stay at any of these temperatures, by any of the methods."}, "precursor_on_a_layer_with_one_molecule_missing": {"O-covered Mo": {"cell": "1.82 nm², with 195 atoms in the slab and its layer, 2×2 k-points and a cutoff of 540 eV", "not_searched": ["The clean face's reaction Ru(EtCp)₂ → Ru(EtCp)* + EtCp* wasn't searched here.", "The clean face's reaction Ru(EtCp)₂ → C₁₄H₁₇Ru* + H*, by C–H scission, with the H going to the face's O wasn't searched here."], "whole_molecule": {"held_by": "no bond or hydrogen bond, going by distances", "shortest_distances_Å": {"its H to the face's O": 2.17}, "height_of_its_Ru_above_the_undisturbed_layer's_highest_heavy_atom_Å": 0.7, "bader_charge_of_the_bound_molecule_e": 0.0, "binding_energy_eV": {"r²SCAN+rVV10": -0.81, "rev-vdW-DF2": -0.62, "optB88-vdW": -0.97, "spread": "0.35 eV (43%)"}, "vibrations": "estimated", "desorption": {"log10_prefactor_per_second_at_250_C": 18.2, "log10_rate_constant_per_second": {"r²SCAN+rVV10": [9.9, 11.5, 12.6], "rev-vdW-DF2": [12.2, "at once", "at once"], "optB88-vdW": [8.0, 10.0, 11.3], "spread": [4.2, null, null]}}}, "fastest_reaction_by_r²SCAN+rVV10_at_250_C": {"equation": "Ru(EtCp)₂ → C₁₄H₁₇Ru* + H*, by C–H scission, on the face's metal atoms", "doubts": ["Some of these results are doubtful; see the notes after them."], "sort": "scission of one of its C–H bonds on the face's metal atoms", "lengths_at_its_top_Å": {"C–H, parting": 1.62}, "barrier_eV": {"r²SCAN+rVV10": 1.53, "rev-vdW-DF2": 1.49, "optB88-vdW": 1.57, "spread": "0.08 eV (5%)"}, "reaction_energy_eV": {"r²SCAN+rVV10": -0.1, "rev-vdW-DF2": 0.15, "optB88-vdW": -0.08, "spread": "0.25 eV (250%)"}, "vibrations": "estimated", "log10_prefactor_per_second_at_250_C": 12.4, "notes_on_the_results": {"doubts": ["By r²SCAN+rVV10 at 250 °C its H could return within a second, so its rate holds only if that H is carried off."]}}, "log10_rate_of_the_fastest_reaction_per_site_per_second": {"r²SCAN+rVV10": [-9.8, -8.3, -7.3], "rev-vdW-DF2": [-11.7, -9.8, -8.5], "optB88-vdW": [-8.4, -7.2, -6.3], "spread": [3.3, 2.6, 2.2]}}, "SiOCH": "It wasn't calculated, since this layer isn't shown to stay at any of these temperatures, by any of the methods."}, "comparison": {"about": "These are calculated steps on ideal slabs, and no forecast of whether or where a film grows, even where the methods agree. A rule that we built on such steps called 22 of 50 published cases of selective deposition rightly (44%), where always saying “no selectivity” gets 25. What follows comes from the same states as the rates above. The precursor's uptake is how often an empty site gains it for at least a second. Where the bound molecule stays that long, every collision is assumed to count, less any that a calculated saddle before that state turns back. Otherwise it's the collisions times the chance of its likeliest reaction that leaves its central atom there. It has a range where a product can fall back or carry that atom off, or where the whole molecule, if it ignored its neighbours, would fill most sites but leaves within a second, as the further step that uses that state up takes a second or no time. Where r²SCAN+rVV10 has a by-product leave within that second, its calculated exit is the further step, and gives no range. By our own criterion the inhibitor stays where a lone molecule takes the layer's form within 100 s at 100 Pa, and then can't return to the gas within a second. A form that loses an H to a metal, or an acidic one to a bare metallic nitride's N or a metal's adsorbed O (whose hop to the metal is assumed), stays instead unless it's over 0.2 eV uphill in free energy, with that H adsorbed or gone as H₂ at 0.1 Pa, and always where we lack the H's energy. The layer is then taken to be complete, unless heat removes one of its molecules, or takes one over the top of a scission on a metal (other than a β hydrogen's), within a second, which may only thin it, and the precursor then has no rate. Nor has it where a form that wouldn't last crosses such a top, or loses one of two fragments other than H, sooner than it returns to the gas. Otherwise, where no form stays the surface is taken to be clean, though a few molecules may still break there, and where only another form does, whose layer wasn't calculated, the precursor has no rate. A layer is full by our own cut-off on what a further molecule gains, and a missing molecule's site is as it was before the inhibitor came. Further bonds, cross-links and reactions of a molecule's leftover ligands are left out, and only a few sorts of loss were searched. A form that has given off a by-product is assumed not to return, though on a hydroxylated oxide it might, by taking a neighbouring OH's proton.", "the_inhibitor's_fate": {"O-covered Mo": {"note": "These leave out its decomposition, which has no calculated rate.", "r²SCAN+rVV10": ["stays unless it decomposes", "stays unless it decomposes", "stays unless it decomposes"], "rev-vdW-DF2": ["stays unless it decomposes", "stays unless it decomposes", "stays unless it decomposes"], "optB88-vdW": ["stays unless it decomposes", "stays unless it decomposes", "stays unless it decomposes"]}, "SiOCH": {"r²SCAN+rVV10": ["doesn't stay by the paths that were found", "doesn't stay by the paths that were found", "doesn't stay"], "rev-vdW-DF2": ["doesn't stay by the paths that were found", "doesn't stay by the paths that were found", "doesn't stay"], "optB88-vdW": ["doesn't stay by the paths that were found", "doesn't stay by the paths that were found", "doesn't stay"], "HSE06-D3(BJ)": ["doesn't stay by the paths that were found", "doesn't stay by the paths that were found", "doesn't stay"], "ωB97M-V": ["doesn't stay by the paths that were found", "doesn't stay by the paths that were found", "doesn't stay"]}}, "log10_of_the_precursor's_uptake_on_O-covered Mo_over_that_on_SiOCH": {"without the inhibitor": {"r²SCAN+rVV10": ["18.8 to 22.7", 18.2, 14.6], "rev-vdW-DF2": ["17.5 to 21.9", "15.6 to 17.0", "12.4 to 13.7"], "optB88-vdW": ["14.2 to 17.9", 14.0, "11.0 to 12.1"], "spread": [4.8, 4.2, 3.6]}}, "at_250_C": {"the inhibitor": "By r²SCAN+rVV10, on O-covered Mo the inhibitor stays unless it decomposes, and on SiOCH it doesn't stay by the paths that were found. On O-covered Mo the layer's form lasts only if the H that it loses is carried off. On O-covered Mo no rate is given for the layer's loss by heat or H₂. ", "without the inhibitor": "By r²SCAN+rVV10, on O-covered Mo the precursor is taken up by reacting (Ru(EtCp)₂ → C₁₄H₁₇Ru* + H*, by C–H scission, on the face's metal atoms), at about 10^4 s⁻¹. On O-covered Mo that holds only if the H that it loses doesn't return. On SiOCH the precursor is taken up by reacting (O–H* + Ru(EtCp)₂ → O–Ru(EtCp)* + EtCpH), at under 10^-10 s⁻¹. On SiOCH part of that reaction's way has no calculated top, so the rate may be too high. Its calculated uptake is at least tenfold faster on O-covered Mo by all 3 methods."}}, "run_times": {"about": "Measured hours of all the calculations that this pair draws on, most of which other records share. A card is a GPU.", "programs": ["dft", "dft", "PET-MAD-S 1.6.0", "dft-python", "simple-dftd3 1.7"], "r²SCAN+rVV10": {"core_hours": 2060.24, "card_hours": 0.04}, "rev-vdW-DF2": {"core_hours": 204.04}, "optB88-vdW": {"core_hours": 218.97}, "HSE06-D3(BJ)": {"core_hours": 0.24, "card_hours": 0.1}, "ωB97M-V": {"core_hours": 0.56, "card_hours": 0.22}, "searches, and other runs": {"core_hours": 648.51, "card_hours": 0.27}}}